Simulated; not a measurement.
{"formula": "CsLiSnBr6", "space_group": "P312", "property": "effective masses", "method": {"name": "r²SCAN+rVV10 without spin–orbit coupling or phonons, as the bare bands' conductivity masses, averaged over each edge's carriers at 300 K", "program": "The DFT code and BoltzTraP2 26.3.1", "known_error": "We have no test on bands as narrow as its holes', whose masses depend strongly on the functional, and whose real carriers often hop as small polarons, while in our tests the electrons' masses of 12 semiconductors were 8% off HSE06's."}, "notes": ["A carrier's mass is the harmonic mean over directions.", "The distance to the next band is the least at one k-point, among the states within 0.1 eV of the edge.", "A density-of-states mass gives the effective density of states at 300 K, and can lie under the conductivity mass where a band isn't parabolic.", "Spin–orbit coupling on its heavy atoms can change the masses markedly.", "Values are capped at 50 mₑ. A heavier mass is only rough, and the interpolation's noise can make it far too light.", "Coordinates of k are in the reciprocal axes of the conventional cell.", "The remaining notes are on the crystal's structure and ground state.", "The gap of a halide in r²SCAN+rVV10 is typically 25 to 35% too narrow, by our tests."], "values": {"electron_mass_mₑ": 1.3, "electron_masses_by_direction_mₑ": {"in the ab plane": 1.3, "along c": 1.2}, "electron_density_of_states_mass_mₑ": 1.1, "effective_density_of_conduction_states_at_300_K_per_cm3": 2.7e+19, "conduction_bottom_at": "Γ", "distance_to_the_next_conduction_band_eV": 3.27, "hole_mass_mₑ": 4.2, "hole_masses_by_direction_mₑ": {"in the ab plane": 2.9, "along c": "over 50"}, "hole_density_of_states_mass_mₑ": 16, "effective_density_of_valence_states_at_300_K_per_cm3": 1.6e+21, "valence_top_at": "near k = (0.33, 0.33, 0.4)", "distance_to_the_next_valence_band_eV": 0.0}, "structure": {"cell": {"a": 6.845, "c": 8.153}, "sites": [["Cs", "1a", 0, 0, 0], ["Li", "1d", "1/3", "2/3", 0.5], ["Sn", "1f", "2/3", "1/3", 0.5], ["Br", "6l", 0.3662, 0.0091, 0.6856]], "relaxed_in": "r²SCAN+rVV10", "starting_structure": "a calculated one from the Alexandria database"}, "ground_state": {"method": "r²SCAN+rVV10", "program": "dft", "energy_above_hull_meV_per_atom": 74, "magnetic_order": "none"}, "notes_on_the_results": {"notes": ["Holes, whose edge lies at a point near k = (0.33, 0.33, 0.4): 2.87 mₑ in the ab plane and 52 along c, with a harmonic mean of 4.19. Their density-of-states mass, with all bands and valleys, is 16.2 mₑ. At the edge's own wavevector, the next band lies 0.12 eV lower. Among the states within 0.1 eV of the edge, that vertical distance falls to zero."]}, "run_times": {"this_property": ["r²SCAN+rVV10 single point with band energies, 2 runs (9 atoms, 48 k-points): 13 s (bands at 1 k-point) and 22 s (bands at 27 k-points) on 4 vCPUs (Intel Xeon).", "r²SCAN+rVV10 single point with band energies, 5 runs (9 atoms, 48 k-points): from 6 s (bands at 77 k-points) to 22 s (bands at 320 k-points) on 16 vCPUs, summing to 74 s.", "BoltzTraP2, band interpolation and Boltzmann transport (9 atoms, 6 bands, 487 irreducible k-points): 21 s on 4 vCPUs (AMD EPYC).", "Together these used 23 vCPU-minutes."]}}